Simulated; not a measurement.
{"formula": "FeNi4", "space_group": "I4/m", "property": "electric field gradients and quadrupole couplings", "method": {"name": "r²SCAN", "program": "our DFT code", "known_error": "In our tests on 74 crystals, none a known magnet or with a U, 83 quadrupole couplings lay typically 10% from the measured ones, but small ones can be far off, and in four salts with nearly degenerate d orbitals Fe's Mössbauer splittings were mostly 1.6 to 3 times too large."}, "notes": ["The gradients are for atoms at rest. Vzz is the tensor's principal value of largest size. A coupling is the size of eQVzz/h, for the isotope's tabulated quadrupole moment Q (Stone, IAEA, INDC(NDS)-0833, 2021).", "The gradient at Ni is less sure than the known error says. In our repeats of gradients over 0.3 × 10²¹ V/m² that passed our other checks, our DFT code's and VASP's sizes differed by over a quarter at 17 of 48 sites of Ni and 12 of 44 of Ir, against 4% of all others.", "The gradients are those of the magnetic state, whose order, uneven filling of the orbitals or slight distortion can give a site a gradient or an asymmetry that the structure's symmetry forbids. Where it makes a site's atoms differ, the largest is given. An NQR line leaves out the hyperfine field of that order, which would split it.", "The remaining notes are on the crystal's structure and ground state.", "r²SCAN puts the magnetic metals Cr, Fe and Co too low in energy beside many of their compounds, so one that has been made can seem unstable, most of all where that element is among its competing phases.", "r²SCAN can give a metal moments that are too large, or that the real one lacks, and can choose the wrong order."], "caution": "Some of these results are doubtful; see the notes after them.", "values": {"sites": {"Fe": {"Vzz_1e21_V_per_m2": 0.25, "asymmetry": 0.0}, "Ni": {"Vzz_1e21_V_per_m2": -1.73, "asymmetry": 0.21, "Vzz_axis": "at right angles to c", "isotope": "61Ni", "quadrupole_coupling_size_MHz": 6.79, "highest_NQR_line_MHz": 3.42}}}, "structure": {"cell": {"a": 5.539, "c": 3.514}, "sites": [["Fe", "2a", 0, 0, 0], ["Ni", "8h", 0.1985, 0.3991, 0]], "relaxed_in": "r²SCAN", "starting_structure": "a calculated one from the Alexandria database"}, "ground_state": {"method": "r²SCAN", "program": "our DFT code", "energy_above_hull_meV_per_atom": 44, "magnetic_order": "ferromagnetic"}, "notes_on_the_results": {"notes": ["By Löwdin's projections, Ni's d orbitals hold 8.82 electrons, and dxy + dx²−y² − (dxz + dyz)/2 − dz² is −0.06, with z along the axis of Vzz. These counts move charge from anions to cations, so they compare only between sites with like neighbours, and to about 0.03 electron. A positive imbalance makes Vzz more positive, but uneven p orbitals, which aren't counted, often outweigh it.", "At Fe, a coarser mesh of k-points may change the gradient by up to a quarter, or by 0.04 × 10²¹ V/m² where it is small."]}, "run_times": {"this_property": ["Our DFT code, r²SCAN single point with electric field gradients, 2 runs (5 atoms, spin-polarised): 47 s (4,000 k-points) and 64 s (8,788 k-points) on 16 vCPUs (AMD EPYC).", "Our DFT code, r²SCAN single point (5 atoms, 2,048 k-points, spin-polarised): 87 s on 4 vCPUs (AMD EPYC).", "Together these used 35 vCPU-minutes."]}}